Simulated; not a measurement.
{"formula": "Pt9ZnGa2", "space_group": "P4/mmm", "property": "optical response and colour of a metal", "method": {"name": "r²SCAN", "program": "dft", "known_error": "In our tests on 21 metals, its reflectance near 633 nm missed the measured one by 4 percentage points in the median, but by 19 to 28 in copper, TiN and AuAl₂, and in an earlier test by 38 in VN."}, "notes": ["The spectrum is that of independent particles, without local fields or spin–orbit coupling. The free electrons' damping isn't calculated, but taken as 0.1 eV. The transitions between bands are smeared by 0.1 eV, and their lifetimes, which would smooth peaks and dips, are left out.", "A reflectance is a flat surface's at normal incidence, and the colour is that of its mirror reflection in daylight. They and ε are means over polarisations. The film is free-standing and has that mean ε, and the sunlight is AM1.5G. The sphere is far smaller than the wavelength, and a value for a range is a mean over photon energy.", "The lowest plasmon is taken as the first energy at which ε₁ rises through zero with an ε₂ under 2, or under 5 if that zero is sharp. The strongest peak of energy loss can lie far higher. Over 8 eV ε₁ often grazes zero, so the plasmon can be many eV wide, and another zero could have counted. Its energy hasn't been tested against measurement."], "values": {"unscreened_plasma_energy_of_free_electrons_eV": 4.86, "least_unscreened_plasma_energy_over_polarisations_eV": 4.46, "polarisation_of_plasmon_and_onset": "across c", "lowest_plasmon_eV": 21.24, "interband_onset_eV": null, "reflectance_percent": {"450 nm": 64, "550 nm": 64, "633 nm": 59, "650 nm": 57}, "permittivity_at_633_nm": {"ε1": 13, "ε2": 35}, "interband_ε2": {"0.5 eV": 35, "0.75 eV": 28, "1 eV": 29, "1.25 eV": 27, "1.5 eV": 24, "2 eV": 37, "3 eV": 15, "5 eV": 5.9}, "colour_CIELAB": {"L*": 84, "a*": -5, "b*": -1, "C*": 5}, "sunlight_absorbed_by_an_opaque_piece_percent": 39, "daylight_through_a_10_nm_film_percent": 10, "width_of_hyperbolic_range_eV": 0.0, "absorption_of_a_small_sphere_in_water_um2_per_um3": {"400 to 700 nm": 10, "700 to 1350 nm": 4.5}, "mean_interband_ε2_from_800_to_2500_nm": 27}, "structure": {"cell": {"a": 3.902, "c": 11.724}, "sites": [["Pt", "1a", 0, 0, 0], ["Pt", "2e", 0, 0.5, 0.5], ["Pt", "2g", 0, 0, 0.3336], ["Pt", "4i", 0, 0.5, 0.1665], ["Zn", "1c", 0.5, 0.5, 0], ["Ga", "2h", 0.5, 0.5, 0.3316]], "relaxed_in": "r²SCAN", "starting_structure": "a calculated one from the Alexandria database"}, "ground_state": {"method": "r²SCAN", "program": "dft", "energy_above_hull_meV_per_atom": 18, "magnetic_order": "none"}, "notes_on_the_results": {"notes": ["The free electrons' plasma energy is 4.86 eV (5.1 across c and 4.5 along c). The plasmon is given for light polarised across c, where the crystal conducts best. That polarisation's ε₁ first rises through zero at 1.05 eV, but with an ε₂ of 31 that is too damped to count as a plasmon. The lowest zero that is sharp, or has little loss, is the plasmon at 21.24 eV.", "Up to 8 eV, the mean ε₂ of the transitions between bands has a local peak of 39 at 2.2 eV. For light polarised across c, the ε₂ of the transitions between bands is already over 1 at 0.3 eV, the lowest energy that is looked at, so no onset is given. A clear window, in which it stays under 1 just above the plasmon, is looked for only where the plasmon lies under 5 eV.", "The absorption of a small sphere of it in water has no strong, clear peak between 0.5 and 5 eV, but rises to 80 μm² per μm³ by 5 eV. The sphere's plasmon needs ε₁ near −3.5 and a small ε₂.", "From 7.19 eV to 7.28 eV, ε₁ is negative for one polarisation and positive for another. But to count as hyperbolic it has to be larger in size than ε₂ in both, and no such range is 0.05 eV wide. Within that stretch it comes nearest at 7.22 eV, where ε is 0.18 + 6.4i across c and −0.16 + 6.5i along c."]}, "run_times": {"this_property": ["r²SCAN single point with independent-particle optics (12 atoms, 324 k-points, 162-point k-mesh for the optics, 202 bands, k·p interpolation between the k-points): 1.9 min on 4 vCPUs (AMD EPYC)."]}}